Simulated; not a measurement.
{"formula": "Bi6O8S", "space_group": "R-3", "property": "large polarons", "method": {"name": "r²SCAN, by Fröhlich's model and Feynman's solution of it, from the band masses, the Born charges and the vibrations at Γ", "program": "dft", "known_error": "In our tests on six simple semiconductors and halides, the electrons' coupling lay within 20% of the value that follows from measurements in five (listed by Devreese, arXiv:cond-mat/0004497) and was half of it in CuCl (whose measured phonon we took from memory), and holes, edges of d or f bands and compounds of Pb, Bi or Po weren't tested."}, "notes": ["Spin–orbit coupling is left out. Where the edge is made of the p, d or f levels of Bi, it can change a mass severalfold, and the other values change with the mass.", "Masses are in electron masses, at the polar phonons' energy from each band edge, and α is the Fröhlich coupling. The model leaves out short-range forces, which can trap a carrier whatever its α.", "Here k is in the reciprocal vectors of the cell that is given.", "The remaining notes are on the crystal's structure and ground state.", "With spin–orbit coupling a gap in r²SCAN is usually too narrow, so it needn't be nearer the real one than the gap without."], "caution": "The crystal's structure or ground state is in some doubt; see the notes after the results.", "structure": {"cell": {"a": 6.886, "c": 20.486}, "sites": [["Bi", "18f", 0.0004, 0.3203, 0.428], ["O", "6c", 0, 0, 0.404], ["O", "18f", 0.0528, 0.6417, 0.8002], ["S", "3a", 0, 0, 0]], "relaxed_in": "r²SCAN", "starting_structure": "a calculated one from the Alexandria database"}, "values": {"electron_frohlich_coupling": 1.68, "electron_polaron_binding_meV": 77, "electron_polaron_mass_m_e": 0.7, "hole_frohlich_coupling": 3.32, "hole_polaron_binding_meV": 154, "hole_polaron_mass_m_e": 4.2, "mean_longitudinal_polar_phonon_meV": 44}, "ground_state": {"method": "r²SCAN", "program": "dft", "energy_above_hull_meV_per_atom": 26, "magnetic_order": "none"}, "notes_on_the_results": {"notes": ["ε∞ is 6.22 and ε₀ is 32.6, and 1/ε∞ − 1/ε₀, as a mean over directions, is 0.130. The longitudinal polar modes that screen most lie between 20 and 74 meV. One mean stands for them only roughly.", "Electrons, at the zone-boundary point k = (0.5, 0, 0.5): the conductivity mass is 0.50, and α uses ⟨√m⟩² = 0.52. Summed over the polar modes, α is 1.68, and with a mean phonon of 44 meV the length √(ħ/2mω) is 12.8 Å. The polaron is bound by 76.5 meV, and its mass is 0.70.", "Holes, at Γ: the conductivity mass is 2.0, and α uses ⟨√m⟩² = 2.0, over 2 bands. Summed over the polar modes, α is 3.32, and with a mean phonon of 44 meV the length √(ħ/2mω) is 6.5 Å. The polaron is bound by 154 meV, and its mass is 4.2. The bands' mixing, which is left out, would make the polaron heavier. By direction and band, the masses run from about 1.0 to 5.2 or more, so one mass stands for them only roughly. Another valley, 0.06 eV further from the gap, is left out.", "The remaining notes are on the crystal's structure and ground state.", "The crystal's relaxation moved far from the starting structure.", "Without spin–orbit coupling, a wide gap in r²SCAN of an oxide of Bi is typically within about 10% of the measured edge of absorption."]}, "run_times": {"this_property": ["r²SCAN DFPT Γ-point phonons, permittivity and Born charges with their ground state (15 atoms, 4×4×4 k-mesh, 6×6×6 k-mesh for the field's response in a reduced basis): 7.9 min on 16 vCPUs (AMD EPYC).", "r²SCAN single point with band energies, 2 runs (15 atoms, 50 k-points): 9 s (bands at 77 k-points) and 20 s (bands at 189 k-points) on 16 vCPUs (Intel Xeon).", "r²SCAN single point with band energies, 3 runs (15 atoms, 50 k-points, bands at 9 k-points): 14 to 15 s each on 4 vCPUs (Intel Xeon), summing to 44 s.", "Together these used 2.3 vCPU-hours."]}}